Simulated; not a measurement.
{"formula": "BaV2O6", "space_group": "C222", "property": "lattice thermal conductivity", "of": {"temperature_K": 300}, "method": {"name": "harmonic phonons by finite displacements in r²SCAN", "program": "Our DFT code for the forces and phonopy 4.13 for the interpolation, with our own scripts for the force constants and sums", "known_error": "In our tests of r²SCAN, 11 of 136 crystals with a measured structure had an imaginary mode, and in 7 crystals whose lowest mode was at 20i to 73i cm⁻¹, VASP's lay within 9 cm⁻¹ of it."}, "notes": ["Wavevectors q are in the reciprocal axes of the conventional cell.", "The remaining notes are on the crystal's structure and ground state.", "In our tests on thirteen oxides of pentavalent V, the gap in r²SCAN was from 13% narrower than the measured one to 30% wider, and more often wider."], "caution": "Some of these results are doubtful; see the notes after them.", "structure": {"cell": {"a": 8.479, "b": 12.667, "c": 7.929}, "sites": [["Ba", "2a", 0, 0, 0], ["Ba", "4h", 0, 0.1638, 0.5], ["V", "4k", 0.25, 0.25, 0.9346], ["V", "8l", 0.176, 0.4265, 0.2599], ["O", "4j", 0, 0.5, 0.2464], ["O", "8l", 0.094, 0.2257, 0.8178], ["O", "8l", 0.1671, 0.001, 0.7005], ["O", "8l", 0.1686, 0.3402, 0.4124], ["O", "8l", 0.2244, 0.3668, 0.0615]], "relaxed_in": "r²SCAN", "starting_structure": "a calculated one from the Materials Project"}, "values": {"conductivity_W_per_m_K": null}, "ground_state": {"method": "r²SCAN", "program": "our DFT code", "energy_above_hull_meV_per_atom": 0, "magnetic_order": "none"}, "notes_on_the_results": {"notes": ["No conductivity was calculated, since the Boltzmann equation needs every phonon to be real.", "There are imaginary modes at 1 of the 6 wavevectors that were calculated. The lowest calculated mode is 26i cm⁻¹ at q = (0, 0, 1/2). It has 65% of its kinetic energy on Ba and 29% on O. Ba moves furthest. So the crystal would distort at 0 K, unless zero-point motion prevents it. Heat can make such a structure stable, which harmonic phonons can't show.", "The remaining notes are on the crystal's structure and ground state.", "Only estimates put some other structures of this formula higher, so one may still be lower. They rest partly on a stored DFT result in our DFT code's r²SCAN+rVV10, shifted by a fit to the scale of our DFT code's r²SCAN, and partly on a structure that a learned potential relaxed, and DFT didn't."]}, "run_times": {"this_property": ["Our DFT code, r²SCAN single point (27 atoms, 4×4×4 k-mesh): 58 s on 4 vCPUs (AMD EPYC).", "Our DFT code, r²SCAN single point, 190 runs: from 15 s (27 atoms, 4×4×4 k-mesh) to 76 s (54 atoms, 32 k-points) on 16 vCPUs, summing to 2.1 h.", "Our DFT code, r²SCAN DFPT permittivity and Born charges with their ground state (27 atoms, 3×3×3 k-mesh, further k-points of its own for the field's response): 12 s on 16 vCPUs (AMD EPYC).", "phonopy, phonon spectrum and thermal properties from given force constants (27 atoms): 12 s on 4 vCPUs (Intel Xeon).", "phonopy, phonon density of states from given force constants (27 atoms): 3 s on 4 vCPUs (Intel Xeon).", "Together these used 33 vCPU-hours."]}}